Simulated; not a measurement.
{"material": "amorphous La₀.₈Sc₀.₂O₁.₅ on monolayer MoS₂", "family": "amorphous insulators on monolayer channels", "design": {"channel": "MoS2", "host": "La", "guest": "Sc", "share": 0.2, "nitrogen": 0}, "what": "one periodic stack of amorphous La₀.₈Sc₀.₂O₁.₅ and monolayer MoS₂, with two interfaces", "formula": "La32Mo12Sc8H8O64S24", "method": "A stack is periodic, with one perfect trigonal prismatic sheet of 12 formula units between the two faces of a film of the insulator. The film was melted and quenched alone by the learned potential PET-MAD, with every mass set to 25 u, and four hydrogens on each face, which extra anions balance (two H₂O in an oxide). Restraints kept it within 21 Å, the anions apart, and each hydrogen on an anion near its face. That potential, with D3's dispersion, laid the sheet on the film and set the stack's height. Then r²SCAN+rVV10 relaxed its atoms for up to about eight steps at Γ, and r²SCAN at one other k-point lined up the sheet and the film's middle by the potentials at their atoms. The insulator's edges are medians over 6 cells of the glass alone, which PET-MAD quenched and r²SCAN relaxed. They are from PBE0 with 1/ε∞ of exact exchange, in one snapshot of PET-MAD's zero-point and 300 K vibrations. The sheet is cut from the 2H crystal, as r²SCAN+rVV10 relaxes that. Its edges are the free sheet's in HSE06, each moved as spin–orbit coupling moves r²SCAN's. The code is our DFT code, but for the crystal, the spin–orbit shifts and the glass's ε∞, which are VASP's.", "check_against_measurements": {"summary": "This method failed its check, against 20 barriers for holes by photoemission on MoS₂ and WS₂ of one or more layers. A change of insulator was 1.31 eV off (root mean square), where 0.5 was allowed and predicting no change gives 1.28. The values were 1.0 eV off, and the worst, one each of TiO₂ and ZnO, 2.5 eV. Three changes of channel on silica were 0.95 eV off, against 0.57. Six conduction edges by internal photoemission were from 0.4 eV too low to 1.4 eV too high. These figures are from before hydrogen was tethered to the anions in the melt. The channel's gap, which the barrier for electrons subtracts, is unchecked, as are the density, the permittivity and the bonds.", "properties": {}}, "caveats": ["The barriers rest on the dipoles of the film's faces, which the potential and the assumed amount of hydrogen set, and the standard errors leave that out. The potential feels no long-range field, and nothing keeps a film unpolarised. So a stack's barriers are for the film's middle, between faces whose own can differ by 2 eV. An insulator that is grown on a sheet may meet it quite differently, and its screening of the sheet's gap isn't included.", "A stack has a gap if r²SCAN gives it over 0.3 eV at its one k-point. The others are averaged in, and the mean is unsound if they are the majority.", "By our own rule, a cell is partly crystallised if its cations' strongest Bragg peak is over half a perfect crystal's. Glassy ones have 0.15 to 0.4 of it, and some lie between.", "The hybrid's gaps of these glasses can miss those of real films by about 2 eV either way. Silica's is 9.9 eV against a measured 8.9 (Afanas'ev and Stesmans, 2000).", "The quick quench leaves defects in some films, such as molecules of water, or silicon with under four anions."], "this_stack": {"electron_barrier_ev": 3.544, "hole_barrier_ev": -0.305, "r2scan_gap_at_one_k_point_ev": 0.814}, "mean_of_all_stacks": {"electron_barrier_ev": 3.79, "hole_barrier_ev": -0.552, "percent_with_a_gap": 93.333}, "partly_crystallised": false, "strongest_bragg_peak_of_the_cations": 0.387, "closest_pair_across_without_hydrogen": {"atoms": "S–O", "angstrom": 2.86}, "hydrogens_on_no_anion": 0, "oxygens_with_two_or_more_hydrogens": 0, "quench_ps": 15.3, "structure_from_learned_potential": {"lattice_angstrom": [[11.0, 0.0, 0.0], [-5.5, 9.526, 0.0], [0.0, 0.0, 24.823]], "sites_fractional": [["Mo", 0.1508, 0.644, 0.0646], ["S", 0.8195, 0.3115, 0.0041], ["S", 0.8175, 0.3105, 0.1297], ["Mo", 0.3189, 0.9781, 0.0641], ["S", 0.9835, 0.644, 0.0027], ["S", 0.9873, 0.6459, 0.1282], ["Mo", 0.1509, 0.1429, 0.067], ["S", 0.8193, 0.8124, 0.0031], ["S", 0.8201, 0.8124, 0.1282], ["Mo", 0.3194, 0.4783, 0.0662], ["S", 0.9871, 0.1449, 0.0038], ["S", 0.9849, 0.1432, 0.1299], ["Mo", 0.4862, 0.8119, 0.064], ["S", 0.1506, 0.4741, 0.0044], ["S", 0.153, 0.4803, 0.1284], ["Mo", 0.4877, 0.3111, 0.0673], ["S", 0.1522, 0.9802, 0.0024], ["S", 0.1553, 0.9776, 0.1277], ["Mo", 0.6526, 0.6451, 0.0658], ["S", 0.3198, 0.3084, 0.0063], ["S", 0.3194, 0.3133, 0.1294], ["Mo", 0.8199, 0.9789, 0.0659], ["S", 0.4855, 0.6433, 0.0024], ["S", 0.4846, 0.6467, 0.1274], ["Mo", 0.6532, 0.1441, 0.0655], ["S", 0.3182, 0.8106, 0.0013], ["S", 0.3176, 0.8103, 0.1253], ["Mo", 0.8188, 0.4778, 0.0667], ["S", 0.4877, 0.1467, 0.0031], ["S", 0.4861, 0.1411, 0.1276], ["Mo", 0.9868, 0.8124, 0.0653], ["S", 0.6523, 0.4771, 0.004], ["S", 0.6532, 0.4802, 0.1298], ["Mo", 0.9843, 0.3089, 0.0671], ["S", 0.6546, 0.9798, 0.002], ["S", 0.6511, 0.9768, 0.1278], ["O", 0.0942, 0.162, 0.6175], ["O", 0.4832, 0.2142, 0.4377], ["O", 0.9604, 0.2409, 0.3525], ["O", 0.7267, 0.1827, 0.7964], ["O", 0.4102, 0.6152, 0.3113], ["La", 0.8912, 0.6096, 0.5252], ["O", 0.852, 0.4357, 0.4561], ["O", 0.8015, 0.9753, 0.5989], ["Sc", 0.2445, 0.9242, 0.8069], ["O", 0.8865, 0.7066, 0.4147], ["Sc", 0.5537, 0.7966, 0.2867], ["La", 0.2758, 0.913, 0.5534], ["O", 0.4017, 0.1642, 0.6941], ["O", 0.9835, 0.5334, 0.7615], ["O", 0.1242, 0.4186, 0.6825], ["La", 0.4788, 0.4454, 0.2718], ["Sc", 0.2985, 0.9511, 0.6847], ["La", 0.6787, 0.3438, 0.3772], ["O", 0.6141, 0.6806, 0.2375], ["O", 0.8985, 0.486, 0.6054], ["O", 0.6709, 0.4352, 0.7049], ["O", 0.1935, 0.7395, 0.8403], ["La", 0.6015, 0.9447, 0.8143], ["O", 0.3757, 0.1862, 0.2405], ["O", 0.3575, 0.8374, 0.6364], ["O", 0.1676, 0.9434, 0.6279], ["La", 0.0514, 0.1502, 0.2794], ["O", 0.1834, 0.4857, 0.4081], ["La", 0.5841, 0.1202, 0.257], ["O", 0.7216, 0.7112, 0.504], ["O", 0.1574, 0.416, 0.5483], ["La", 0.0222, 0.9468, 0.4343], ["O", 0.1534, 0.6972, 0.497], ["La", 0.2581, 0.6583, 0.7528], ["O", 0.8416, 0.9975, 0.432], ["O", 0.7258, 0.8486, 0.3345], ["La", 0.934, 0.9184, 0.7487], ["O", 0.5563, 0.4644, 0.3591], ["O", 0.2159, 0.8632, 0.3857], ["O", 0.7034, 0.1525, 0.4106], ["O", 0.1638, 0.4349, 0.8114], ["La", 0.2648, 0.292, 0.6918], ["La", 0.0503, 0.6313, 0.4039], ["O", 0.0469, 0.5349, 0.3229], ["Sc", 0.766, 0.044, 0.357], ["Sc", 0.2067, 0.4829, 0.3251], ["O", 0.8225, 0.6848, 0.766], ["La", 0.9613, 0.3141, 0.7651], ["O", 0.9823, 0.4795, 0.8855], ["O", 0.4175, 0.93, 0.7569], ["La", 0.6596, 0.6909, 0.4051], ["La", 0.301, 0.5836, 0.6208], ["La", 0.9363, 0.6406, 0.8344], ["O", 0.7178, 0.8144, 0.8431], ["O", 0.3734, 0.1247, 0.8307], ["O", 0.4991, 0.9821, 0.506], ["La", 0.9073, 0.6142, 0.6865], ["La", 0.9681, 0.2683, 0.4483], ["O", 0.4384, 0.6476, 0.7003], ["La", 0.2403, 0.5733, 0.884], ["O", 0.4213, 0.8647, 0.2441], ["O", 0.0808, 0.1705, 0.7557], ["O", 0.1425, 0.8295, 0.7347], ["La", 0.6844, 0.9195, 0.5124], ["O", 0.82, 0.1849, 0.523], ["O", 0.6603, 0.4489, 0.5507], ["La", 0.6166, 0.9162, 0.6595], ["La", 0.5609, 0.2589, 0.7739], ["La", 0.3301, 0.2828, 0.4009], ["O", 0.4159, 0.1605, 0.5611], ["Sc", 0.9861, 0.9483, 0.6038], ["La", 0.2263, 0.2196, 0.8342], ["O", 0.0414, 0.9014, 0.5294], ["O", 0.2711, 0.3357, 0.3172], ["O", 0.4596, 0.1357, 0.3333], ["O", 0.7337, 0.3472, 0.2871], ["O", 0.5639, 0.9598, 0.3295], ["O", 0.7064, 0.9037, 0.7418], ["O", 0.5149, 0.7798, 0.4367], ["La", 0.5748, 0.6117, 0.7743], ["O", 0.0472, 0.9414, 0.2478], ["La", 0.9346, 0.2651, 0.6049], ["O", 0.669, 0.4726, 0.8373], ["La", 0.5939, 0.3008, 0.6313], ["O", 0.4257, 0.6939, 0.8173], ["O", 0.801, 0.1271, 0.2713], ["La", 0.6285, 0.2288, 0.5063], ["O", 0.4235, 0.4608, 0.4841], ["La", 0.2381, 0.9639, 0.3019], ["La", 0.4568, 0.9709, 0.4087], ["La", 0.2592, 0.2558, 0.5455], ["O", 0.8862, 0.8055, 0.6603], ["O", 0.1393, 0.0665, 0.3529], ["O", 0.3978, 0.3656, 0.7718], ["O", 0.0949, 0.3698, 0.2553], ["O", 0.1413, 0.1917, 0.4619], ["O", 0.3292, 0.4149, 0.8941], ["Sc", 0.9198, 0.3456, 0.2871], ["La", 0.3146, 0.6078, 0.4817], ["O", 0.4882, 0.7041, 0.56], ["O", 0.4054, 0.4272, 0.6102], ["Sc", 0.558, 0.5598, 0.5443], ["O", 0.0755, 0.9396, 0.8244], ["O", 0.7016, 0.1601, 0.6478], ["H", 0.7, 0.7212, 0.2174], ["H", 0.3769, 0.8184, 0.2109], ["H", 0.3416, 0.1738, 0.2041], ["H", 0.0161, 0.8936, 0.2139], ["H", 0.7128, 0.7839, 0.8798], ["H", 0.9178, 0.4113, 0.9106], ["H", 0.6221, 0.4359, 0.8711], ["H", 0.3651, 0.406, 0.9284]]}, "structure_after_r2scan": {"lattice_angstrom": [[11.0, 0.0, 0.0], [-5.5, 9.526, 0.0], [0.0, 0.0, 24.823]], "sites_fractional": [["Mo", 0.1471, 0.6113, 0.0605], ["S", 0.816, 0.2797, 0.999], ["S", 0.8159, 0.2798, 0.1252], ["Mo", 0.3162, 0.9466, 0.0607], ["S", 0.9805, 0.6129, 0.9982], ["S", 0.9831, 0.6128, 0.1246], ["Mo", 0.1486, 0.1119, 0.0622], ["S", 0.8154, 0.7787, 0.9988], ["S", 0.8175, 0.7803, 0.1248], ["Mo", 0.3159, 0.4467, 0.0619], ["S", 0.983, 0.1128, 0.9988], ["S", 0.9822, 0.1126, 0.1253], ["Mo", 0.4835, 0.78, 0.0618], ["S", 0.1484, 0.443, 0.9993], ["S", 0.1487, 0.4471, 0.1246], ["Mo", 0.4828, 0.279, 0.0624], ["S", 0.1491, 0.9468, 0.9981], ["S", 0.1512, 0.9457, 0.1241], ["Mo", 0.6491, 0.6131, 0.0626], ["S", 0.3156, 0.2778, 0.0001], ["S", 0.3149, 0.2802, 0.1247], ["Mo", 0.8163, 0.9462, 0.0616], ["S", 0.4833, 0.6136, 0.9994], ["S", 0.4819, 0.6134, 0.1254], ["Mo", 0.65, 0.1125, 0.0617], ["S", 0.3169, 0.7797, 0.9981], ["S", 0.3129, 0.7776, 0.1226], ["Mo", 0.8158, 0.4465, 0.0618], ["S", 0.4841, 0.1144, 0.9985], ["S", 0.4829, 0.111, 0.1244], ["Mo", 0.9833, 0.7797, 0.0615], ["S", 0.6483, 0.4462, 0.9993], ["S", 0.6491, 0.4462, 0.1255], ["Mo", 0.982, 0.2789, 0.0621], ["S", 0.6499, 0.9463, 0.9984], ["S", 0.6506, 0.9461, 0.1247], ["O", 0.1069, 0.1707, 0.6228], ["O", 0.4672, 0.2207, 0.4387], ["O", 0.9453, 0.2495, 0.354], ["O", 0.7317, 0.2, 0.7981], ["O", 0.4098, 0.6247, 0.2967], ["La", 0.8811, 0.6081, 0.525], ["O", 0.8516, 0.4425, 0.4532], ["O", 0.8139, 0.9995, 0.598], ["Sc", 0.2406, 0.9356, 0.815], ["O", 0.8902, 0.7208, 0.4175], ["Sc", 0.5718, 0.8088, 0.2815], ["La", 0.2694, 0.9129, 0.5577], ["O", 0.3949, 0.1703, 0.6949], ["O", 0.9903, 0.5488, 0.7604], ["O", 0.1065, 0.4159, 0.6786], ["La", 0.4832, 0.4536, 0.2726], ["Sc", 0.2898, 0.9573, 0.6903], ["La", 0.6663, 0.3437, 0.3798], ["O", 0.6451, 0.6906, 0.2353], ["O", 0.8774, 0.516, 0.6099], ["O", 0.6544, 0.4627, 0.7091], ["O", 0.1921, 0.7479, 0.8466], ["La", 0.5974, 0.9577, 0.8154], ["O", 0.3894, 0.1962, 0.2365], ["O", 0.3584, 0.8358, 0.6482], ["O", 0.1315, 0.89, 0.6337], ["La", 0.0345, 0.1555, 0.2817], ["O", 0.1975, 0.4966, 0.4037], ["La", 0.5794, 0.1222, 0.2591], ["O", 0.7322, 0.7254, 0.509], ["O", 0.1552, 0.4248, 0.5498], ["La", 0.0288, 0.9639, 0.4396], ["O", 0.1476, 0.7083, 0.4958], ["La", 0.2625, 0.6712, 0.7538], ["O", 0.8382, 0.0031, 0.4328], ["O", 0.7358, 0.8607, 0.3328], ["La", 0.924, 0.9361, 0.7636], ["O", 0.5577, 0.4799, 0.3593], ["O", 0.209, 0.8733, 0.3845], ["O", 0.6894, 0.1497, 0.4128], ["O", 0.1626, 0.4478, 0.8112], ["La", 0.2723, 0.3156, 0.6961], ["La", 0.0467, 0.6403, 0.4026], ["O", 0.0496, 0.5471, 0.3205], ["Sc", 0.758, 0.0475, 0.3603], ["Sc", 0.2106, 0.4978, 0.3198], ["O", 0.8257, 0.6967, 0.7743], ["La", 0.9584, 0.3221, 0.7593], ["O", 0.9827, 0.4757, 0.8947], ["O", 0.4088, 0.9441, 0.7616], ["La", 0.668, 0.705, 0.4071], ["La", 0.3039, 0.5885, 0.6214], ["La", 0.9345, 0.6318, 0.8354], ["O", 0.7582, 0.882, 0.8449], ["O", 0.3794, 0.1364, 0.8372], ["O", 0.4855, 0.977, 0.5074], ["La", 0.9207, 0.6588, 0.6887], ["La", 0.962, 0.2791, 0.4499], ["O", 0.4056, 0.5965, 0.7063], ["La", 0.2444, 0.5797, 0.8829], ["O", 0.4741, 0.8803, 0.2246], ["O", 0.0825, 0.1857, 0.7592], ["O", 0.1351, 0.8517, 0.7441], ["La", 0.6836, 0.9301, 0.513], ["O", 0.8117, 0.1953, 0.5239], ["O", 0.6471, 0.4463, 0.546], ["La", 0.6265, 0.9426, 0.6589], ["La", 0.5534, 0.2608, 0.7745], ["La", 0.3248, 0.3131, 0.4034], ["O", 0.4127, 0.1581, 0.5685], ["Sc", 0.9889, 0.9635, 0.6106], ["La", 0.2269, 0.2283, 0.8379], ["O", 0.0826, 0.9673, 0.534], ["O", 0.2694, 0.346, 0.3132], ["O", 0.458, 0.1393, 0.3335], ["O", 0.727, 0.3531, 0.288], ["O", 0.5564, 0.9553, 0.3282], ["O", 0.6887, 0.9115, 0.7421], ["O", 0.5184, 0.7902, 0.4359], ["La", 0.5753, 0.6069, 0.7715], ["O", 0.0563, 0.9683, 0.2387], ["La", 0.9406, 0.2684, 0.6053], ["O", 0.6696, 0.4727, 0.8425], ["La", 0.6044, 0.3325, 0.6341], ["O", 0.4308, 0.7048, 0.8199], ["O", 0.7974, 0.132, 0.2711], ["La", 0.6105, 0.225, 0.5086], ["O", 0.4277, 0.4808, 0.4809], ["La", 0.2315, 0.9889, 0.3056], ["La", 0.4482, 0.9698, 0.4093], ["La", 0.2587, 0.2538, 0.5469], ["O", 0.877, 0.8416, 0.6727], ["O", 0.13, 0.0813, 0.3551], ["O", 0.3995, 0.3685, 0.7778], ["O", 0.0825, 0.3726, 0.2534], ["O", 0.138, 0.2101, 0.463], ["O", 0.3369, 0.4244, 0.902], ["Sc", 0.9137, 0.3561, 0.2894], ["La", 0.313, 0.6193, 0.4815], ["O", 0.4878, 0.7137, 0.5599], ["O", 0.4133, 0.4387, 0.6073], ["Sc", 0.5554, 0.5683, 0.5436], ["O", 0.0846, 0.9707, 0.836], ["O", 0.7133, 0.1816, 0.6529], ["H", 0.7436, 0.7271, 0.242], ["H", 0.3929, 0.8025, 0.2088], ["H", 0.3369, 0.1762, 0.2034], ["H", 0.9927, 0.8967, 0.2143], ["H", 0.7826, 0.8541, 0.878], ["H", 0.9144, 0.377, 0.8943], ["H", 0.6243, 0.4229, 0.8751], ["H", 0.4311, 0.4482, 0.9115]]}, "definitions": "The barrier for holes is the channel's valence edge less the insulator's, and that for electrons is the insulator's conduction edge less the channel's. By our own rule, the glass's valence edge passes over one filled level for every 20 anions, which in oxides usually puts it 0.2 to 0.7 eV under the highest, and with nitrogen can put it further. Its conduction edge passes over up to as many empty levels that are spread over fewer than ten atoms.", "run_times": ["r²SCAN and HSE06 on the channel in our DFT code, 2 runs (3 to 12 atoms): 8 to 30 s each on 16 vCPUs (AMD EPYC, Intel Xeon).", "melt, quench and vibrations of the glass with PET-MAD, 6 runs (100 atoms): 1,864 to 2,225 s each on 4 vCPUs (AMD EPYC).", "r²SCAN relaxation of the glass in our DFT code, 6 runs (100 atoms): 293 to 573 s each on 16 vCPUs (AMD EPYC, Intel Xeon).", "levels of the glass in our DFT code, once with HSE06 and twice with dielectric-dependent PBE0, 6 runs (100 atoms): 297 to 589 s each on 16 vCPUs (AMD EPYC, Intel Xeon).", "melt and quench of the film with PET-MAD, 16 runs (112 atoms): 805 to 1,923 s each on 4 vCPUs (AMD EPYC, Intel Xeon).", "relaxation of the sheet on the film with PET-MAD and D3, 16 runs (148 atoms): 328 to 541 s each on 4 vCPUs (AMD EPYC).", "r²SCAN+rVV10 relaxation of the stack in our DFT code, 15 runs (148 atoms): 87 to 281 s each on 16 vCPUs (AMD EPYC, Intel Xeon).", "r²SCAN+rVV10 relaxation of the stack in our DFT code, with no result as it stopped with an error, 2 runs: 368 to 501 s each on 16 vCPUs (AMD EPYC, Intel Xeon)."]}